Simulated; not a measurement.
{"formula": "PdCuZn", "space_group": "P2_1/m", "property": "optical response and colour of a metal", "method": {"name": "r²SCAN", "program": "dft", "known_error": "In our tests on 21 metals, its reflectance near 633 nm missed the measured one by 4 percentage points in the median, but by 19 to 28 in copper, TiN and AuAl₂, and in an earlier test by 38 in VN."}, "notes": ["The spectrum is that of independent particles, without local fields or spin–orbit coupling. The free electrons' damping isn't calculated, but taken as 0.1 eV. The transitions between bands are smeared by 0.1 eV, and their lifetimes, which would smooth peaks and dips, are left out.", "A reflectance is a flat surface's at normal incidence, and the colour is that of its mirror reflection in daylight. They and ε are means over polarisations. The film is free-standing and has that mean ε, and the sunlight is AM1.5G. The sphere is far smaller than the wavelength, and a value for a range is a mean over photon energy.", "r²SCAN puts the filled d bands of Cu too high, so any transitions from them begin too low, in a true metal by some tenths of an eV.", "The lowest plasmon is taken as the first energy at which ε₁ rises through zero with an ε₂ under 2, or under 5 if that zero is sharp."], "structure": {"cell": {"a": 4.554, "b": 4.374, "c": 4.617, "beta": 120}, "sites": [["Pd", "2e", 0.1813, 0.25, 0.489], ["Cu", "2e", 0.5053, 0.25, 0.1511], ["Zn", "2e", 0.8341, 0.25, 0.8236]], "relaxed_in": "r²SCAN", "starting_structure": "a calculated one from the Alexandria database"}, "values": {"unscreened_plasma_energy_of_free_electrons_eV": 7.53, "least_unscreened_plasma_energy_over_polarisations_eV": 7.42, "polarisation_of_plasmon_and_onset": "none, as they are those of the mean ε", "lowest_plasmon_eV": null, "interband_onset_eV": null, "reflectance_percent": {"450 nm": 55, "550 nm": 61, "633 nm": 62, "650 nm": 63}, "permittivity_at_633_nm": {"ε1": -7.7, "ε2": 13}, "interband_ε2": {"0.5 eV": 33, "0.75 eV": 17, "1 eV": 9.3, "1.25 eV": 8.7, "1.5 eV": 9.9, "2 eV": 13, "3 eV": 8.0, "5 eV": 5.3}, "plasmonic_quality_−ε1/ε2_at_633_nm": 0.59, "colour_CIELAB": {"L*": 82, "a*": -1, "b*": 5, "C*": 5}, "sunlight_absorbed_by_an_opaque_piece_percent": 28, "daylight_through_a_10_nm_film_percent": 32, "width_of_hyperbolic_range_eV": 0.0, "absorption_of_a_small_sphere_in_water_um2_per_um3": {"400 to 700 nm": 24, "700 to 1350 nm": 4.4}, "mean_interband_ε2_from_800_to_2500_nm": 14}, "ground_state": {"method": "r²SCAN", "program": "dft", "energy_above_hull_meV_per_atom": 105, "magnetic_order": "none"}, "notes_on_the_results": {"notes": ["The free electrons' plasma energy is 7.53 eV (7.6 nearly perpendicular to the ab plane, 7.6 along b and 7.4 at 6° from a). The mean ε₁ first rises through zero at 7.16 eV, but with an ε₂ of 3.2 that is too damped to count as a plasmon. With such a loss a zero counts only if its width is under a fifth of its energy, and this one's width is more than that energy. The mean ε has no plasmon up to 24 eV.", "Up to 8 eV, the mean ε₂ of the transitions between bands has a local peak of 13 at 2.1 eV. It is already over 1 at 0.3 eV, the lowest energy that is looked at, so no onset is given.", "At 633 nm, depending on the polarisation, the reflectance runs from 56 to 66%, a contrast of 10 points.", "The absorption of a small sphere of it in water has no strong, clear peak between 0.5 and 5 eV, but rises to 81 μm² per μm³ by 5 eV. The sphere's plasmon needs ε₁ near −3.5 and a small ε₂.", "From 6.64 eV to 7.31 eV, ε₁ is negative for one polarisation and positive for another. But to count as hyperbolic it has to be larger in size than ε₂ in both, and no such range is 0.05 eV wide. Within that stretch it comes nearest at 6.80 eV, where ε is −0.58 + 2.8i nearly perpendicular to the bc plane and 0.19 + 3.5i at 6° from c."]}, "run_times": {"this_property": ["r²SCAN single point with independent-particle optics (6 atoms, 720 k-points, 180-point k-mesh for the optics, 88 bands, k·p interpolation between the k-points): 71 s on 4 vCPUs (Intel Xeon)."]}}